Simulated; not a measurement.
{"material": "Ni(001) on NaTaO₃(001) (orthorhombic perovskite structure)", "family": "metal films on oxides and halides", "design": {"metal": "Ni(001)", "substrate": "NaTaO3(001)"}, "interface": "Ni(001) on NaTaO₃(001) (orthorhombic perovskite structure)", "metal_structure": "fcc", "model": "A clean film on a clean face, at 0 K. It is strained to a common cell with at least six of its atoms to a layer, and never to a smaller one or a multiple of that, even where the two lattices match, so it usually meets the face at many different sites. The work of adhesion is the work to part them, or twice the metal's surface energy if that is less. The contact angle follows from it by the Young–Dupré equation.", "method": "r²SCAN+rVV10 with PAW at 450 eV, in the DFT code. The learned potential PET-MAD searched for the face's reconstruction and the film's placing, and DFT relaxed the lowest that it found, with the ceramic's lower half held and the film's outer layers rigid. There is no dipole correction. Each material's crystal and surface energy, and an insulator's band edges, were calculated once beforehand, and aren't among this design's timed runs.", "check_against_measurements": {"summary": "The work of adhesion was compared with published wetting, mostly read at second hand (Harding 1970, Ogino 1973, Li 1992, Gladkikh 2015, and others). Nearly all is of liquid drops, whose works were divided by 0.78, the median ratio of the liquids' measured tensions to the calculated surface energies. On 46 pairs, changes were 0.73 J/m² off, against 0.84 for predicting none, but changes of substrate alone were no better than predicting none, and Fe, Co and Ni on silica came out about 1 J/m² too low. So the least change is supported only for a change of metal. A single contact angle, fitted to all pairs, does better, at 0.60. Pairs that reacted in the laboratory were left out, though some are allowed here, such as Ti on MgO. The angle was not scored, and the height and the barrier are unchecked. Three pairs that were found later, on Y₂O₃ and BaTiO₃, were missed by 0.4 to 0.6 J/m², and leave those figures nearly as they are. Only 16 of the listed crystals were compared, so the rest are unchecked, as are films of Sb, Bi and compounds.", "properties": {"work of adhesion": {"bar": "missed, with an error in a change of 0.73 J/m² where at most 0.45 was allowed, and 73% of signs right where 80% were needed", "least_change_taken_as_resolved": "0.8 J/m²"}}, "failed": {"a work of adhesion's change between two substrates": "an error in a change of 0.68 J/m², against a bar of 0.45 and 0.60 for predicting no change"}}, "known_limit": "The work to part is the strained film's, while the metal's surface energy is the unstrained one. The contact angle, the cap on the work of adhesion and any interface energy therefore mix the two, and may be biased where the strain changes the film's area by over 5%, as it does in this cell. The size of that bias wasn't calculated.", "warnings": ["A barrier below about 1 eV may be no barrier at all, since r²SCAN's Fermi level stops near its own conduction edge, which lies up to 0.8 eV below HSE06's.", "The pair was screened for reactions by a potential with no spin, which can miss this metal's.", "There is no Hubbard U, and no spin unless the metal is a magnet, so electrons that pass to the oxide's cations are poorly described."], "work_of_adhesion_J_per_m2": 1.4, "work_to_part_J_per_m2": 1.4, "work_to_part_before_sides_relax_J_per_m2": 2.25, "work_to_part_by_PET_MAD_J_per_m2": 0.97, "given_back_as_sides_relax_J_per_m2": {"film": 0.12, "ceramic": 0.73}, "contact_angle_degrees": 121, "metal_surface_energy_J_per_m2": 2.91, "ceramic_surface_energy_mean_of_both_faces_J_per_m2": 1.4, "first_layer_above_highest_ceramic_atom_angstrom": 1.46, "first_layer_to_nearest_ceramic_atom": {"Ni–O": {"least_angstrom": 1.87, "mean_angstrom": 2.36, "film_atoms": 15, "film_atoms_near_the_least": 9, "near_means_within_angstrom": 0.35}, "Ni–Na": {"least_angstrom": 2.78, "mean_angstrom": 3.22, "film_atoms": 15, "film_atoms_near_the_least": 7, "near_means_within_angstrom": 0.35}, "Ni–Ta": {"least_angstrom": 2.67, "mean_angstrom": 3.2, "film_atoms": 15, "film_atoms_near_the_least": 7, "near_means_within_angstrom": 0.35}}, "in_the_top_angstrom_of_a_cell_of_the_bare_face": "4 O and 2 Na", "area_angstrom2": 85.2, "film_principal_strains": [0.0042, -0.0582], "angle_as_laid_between_film_shortest_in_plane_bond_and_face_shortest_repeat_degrees": 25.1, "k_mesh": [5, 2, 1], "electron_barrier_with_HSE06_edges_eV": 0.36, "ceramic_HSE06_gap_on_its_mesh_eV": 4.28, "barrier_range_over_the_middle_atoms_eV": 0.75, "barrier_definition": "The bulk's HSE06 conduction edge, lined up on the electrostatic potential at the slab's middle atoms, less the slab's r²SCAN+rVV10 Fermi level. The range is the span of those atoms' line-ups. That span is between single sites of a thin, relaxed slab, and isn't the mean's error. In 173 test designs the innermost atoms alone moved the mean by at most about 0.25 eV.", "bulk_HSE06_and_r2SCAN_edges_seconds_on_16_CPUs": 293, "crystals": ["NaTaO₃ is indexed in Pnma, with a = 5.504 Å, b = 7.742 Å, c = 5.435 Å, as DFT relaxed it. It started from the Crystallography Open Database's entry 2310716, which PET-MAD relaxed first."], "structure_relaxed_by_PET_MAD": {"cell_angstrom": [[5.504, 0.0, 0.0], [0.0, 15.485, 0.0], [0.0, 0.0, 28.031]], "elements": ["O", "O", "O", "O", "O", "O", "Na", "Na", "Ta", "Ta", "Ta", "Ta", "Na", "Na", "O", "O", "O", "O", "O", "O", "O", "O", "O", "O", "O", "O", "Na", "Na", "Ta", "Ta", "Ta", "Ta", "Na", "Na", "O", "O", "O", "O", "O", "O", "O", "O", "O", "O", "O", "O", "Na", "Na", "Ta", "Ta", "Ta", "Ta", "Na", "Na", "O", "O", "O", "O", "O", "O", "O", "O", "O", "O", "O", "O", "Na", "Na", "Ta", "Ta", "Ta", "Ta", "Na", "Na", "O", "O", "O", "O", "O", "O", "Ni", "Ni", "Ni", "Ni", "Ni", "Ni", "Ni", "Ni", "Ni", "Ni", "Ni", "Ni", "Ni", "Ni", "Ni", "Ni", "Ni", "Ni", "Ni", "Ni", "Ni", "Ni", "Ni", "Ni", "Ni", "Ni", "Ni", "Ni", "Ni", "Ni", "Ni", "Ni", "Ni", "Ni", "Ni", "Ni", "Ni", "Ni", "Ni", "Ni", "Ni", "Ni", "Ni", "Ni", "Ni", "Ni", "Ni", "Ni", "Ni", "Ni", "Ni", "Ni", "Ni", "Ni", "Ni", "Ni", "Ni", "Ni", "Ni", "Ni"], "positions_angstrom": [[1.671, 3.806, 5.5], [1.671, 11.549, 5.5], [1.671, 0.068, 5.5], [1.671, 7.81, 5.5], [5.296, 5.808, 6.092], [5.296, 13.551, 6.092], [2.882, 1.936, 6.284], [2.882, 9.679, 6.284], [0.219, 15.45, 6.546], [0.219, 7.708, 6.546], [0.219, 3.908, 6.546], [0.219, 11.651, 6.546], [2.884, 5.808, 6.002], [2.884, 13.55, 6.002], [5.274, 1.937, 6.453], [5.274, 9.679, 6.453], [3.812, 4.049, 7.518], [3.812, 11.791, 7.518], [3.812, 7.566, 7.518], [3.812, 15.309, 7.518], [1.047, 4.083, 8.182], [1.047, 11.825, 8.182], [1.047, 7.533, 8.182], [1.047, 15.275, 8.182], [2.613, 1.936, 8.829], [2.613, 9.679, 8.829], [5.495, 5.808, 9.321], [5.495, 13.55, 9.321], [2.897, 0.017, 9.145], [2.897, 7.759, 9.145], [2.897, 3.856, 9.145], [2.897, 11.598, 9.145], [0.255, 1.936, 9.333], [0.255, 9.679, 9.333], [2.808, 5.807, 9.508], [2.808, 13.55, 9.508], [4.342, 3.581, 10.346], [4.342, 11.324, 10.346], [4.342, 0.29, 10.346], [4.342, 8.032, 10.346], [1.571, 3.615, 10.801], [1.603, 11.382, 10.845], [1.604, 0.233, 10.852], [1.597, 8.007, 10.826], [0.044, 5.821, 11.648], [0.027, 13.551, 11.639], [2.946, 2.025, 11.89], [2.966, 9.629, 11.879], [0.082, 0.026, 11.939], [0.126, 7.75, 11.993], [0.103, 3.873, 11.992], [0.09, 11.599, 11.952], [2.746, 5.811, 11.882], [2.704, 13.543, 11.811], [5.362, 1.92, 12.313], [5.355, 9.692, 12.311], [3.849, 4.102, 13.027], [3.847, 11.944, 13.094], [3.927, 7.498, 13.121], [3.81, 15.178, 13.086], [1.196, 4.089, 13.55], [1.077, 11.788, 13.612], [1.208, 7.555, 13.595], [1.03, 15.287, 13.623], [2.603, 1.91, 14.38], [2.651, 9.703, 14.366], [0.008, 5.79, 14.606], [-0.041, 13.548, 14.65], [2.76, 15.478, 14.609], [2.914, 7.789, 14.731], [2.906, 3.859, 14.722], [2.802, 11.635, 14.632], [0.169, 1.851, 14.629], [0.169, 9.719, 14.631], [2.826, 5.825, 15.065], [2.465, 13.543, 15.129], [4.651, 3.677, 15.406], [4.406, 11.57, 15.725], [4.291, 0.022, 15.794], [4.622, 7.957, 15.684], [4.285, 9.038, 17.229], [2.074, 8.068, 17.255], [5.44, 6.991, 17.175], [3.215, 11.135, 17.192], [6.582, 10.101, 17.34], [4.467, 14.282, 17.27], [2.12, 13.263, 17.045], [5.496, 12.14, 17.174], [3.278, 16.35, 17.212], [6.629, 15.368, 17.248], [4.271, 19.367, 17.183], [2.113, 18.364, 17.23], [5.494, 17.371, 17.416], [3.013, 21.413, 17.012], [6.452, 20.345, 17.273], [5.958, 8.542, 19.027], [3.73, 7.474, 18.976], [1.53, 6.469, 18.965], [4.894, 10.62, 19.001], [2.706, 9.599, 19.015], [6.024, 13.716, 18.964], [3.821, 12.712, 18.966], [1.629, 11.701, 18.964], [4.909, 15.789, 19.06], [2.696, 14.737, 18.989], [5.995, 18.9, 19.062], [3.783, 17.87, 19.028], [1.639, 16.819, 19.033], [4.839, 20.941, 18.96], [2.69, 19.934, 18.978], [4.34, 9.075, 20.797], [2.138, 8.043, 20.797], [5.44, 7.01, 20.797], [3.239, 11.14, 20.797], [6.541, 10.108, 20.797], [4.34, 14.237, 20.797], [2.138, 13.204, 20.797], [5.44, 12.172, 20.797], [3.239, 16.302, 20.797], [6.541, 15.269, 20.797], [4.34, 19.398, 20.797], [2.138, 18.366, 20.797], [5.44, 17.334, 20.797], [3.239, 21.463, 20.797], [6.541, 20.431, 20.797], [5.991, 8.559, 22.53], [3.789, 7.527, 22.53], [1.588, 6.494, 22.53], [4.89, 10.624, 22.53], [2.689, 9.591, 22.53], [5.991, 13.721, 22.53], [3.789, 12.688, 22.53], [1.588, 11.656, 22.53], [4.89, 15.785, 22.53], [2.689, 14.753, 22.53], [5.991, 18.882, 22.53], [3.789, 17.85, 22.53], [1.588, 16.818, 22.53], [4.89, 20.947, 22.53], [2.689, 19.915, 22.53]]}, "structure_relaxed_by_DFT": {"cell_angstrom": [[5.504, 0.0, 0.0], [0.0, 15.485, 0.0], [0.0, 0.0, 28.031]], "elements": ["O", "O", "O", "O", "O", "O", "Na", "Na", "Ta", "Ta", "Ta", "Ta", "Na", "Na", "O", "O", "O", "O", "O", "O", "O", "O", "O", "O", "O", "O", "Na", "Na", "Ta", "Ta", "Ta", "Ta", "Na", "Na", "O", "O", "O", "O", "O", "O", "O", "O", "O", "O", "O", "O", "Na", "Na", "Ta", "Ta", "Ta", "Ta", "Na", "Na", "O", "O", "O", "O", "O", "O", "O", "O", "O", "O", "O", "O", "Na", "Na", "Ta", "Ta", "Ta", "Ta", "Na", "Na", "O", "O", "O", "O", "O", "O", "Ni", "Ni", "Ni", "Ni", "Ni", "Ni", "Ni", "Ni", "Ni", "Ni", "Ni", "Ni", "Ni", "Ni", "Ni", "Ni", "Ni", "Ni", "Ni", "Ni", "Ni", "Ni", "Ni", "Ni", "Ni", "Ni", "Ni", "Ni", "Ni", "Ni", "Ni", "Ni", "Ni", "Ni", "Ni", "Ni", "Ni", "Ni", "Ni", "Ni", "Ni", "Ni", "Ni", "Ni", "Ni", "Ni", "Ni", "Ni", "Ni", "Ni", "Ni", "Ni", "Ni", "Ni", "Ni", "Ni", "Ni", "Ni", "Ni", "Ni"], "positions_angstrom": [[1.671, 3.806, 5.5], [1.671, 11.549, 5.5], [1.671, 0.068, 5.5], [1.671, 7.81, 5.5], [5.296, 5.808, 6.092], [5.296, 13.551, 6.092], [2.882, 1.936, 6.284], [2.882, 9.679, 6.284], [0.219, 15.45, 6.546], [0.219, 7.708, 6.546], [0.219, 3.908, 6.546], [0.219, 11.651, 6.546], [2.884, 5.808, 6.002], [2.884, 13.55, 6.002], [5.274, 1.937, 6.453], [5.274, 9.679, 6.453], [3.812, 4.049, 7.518], [3.812, 11.791, 7.518], [3.812, 7.566, 7.518], [3.812, 15.309, 7.518], [1.047, 4.083, 8.182], [1.047, 11.825, 8.182], [1.047, 7.533, 8.182], [1.047, 15.275, 8.182], [2.613, 1.936, 8.829], [2.613, 9.679, 8.829], [5.495, 5.808, 9.321], [5.495, 13.55, 9.321], [2.897, 0.017, 9.145], [2.897, 7.759, 9.145], [2.897, 3.856, 9.145], [2.897, 11.598, 9.145], [0.255, 1.936, 9.333], [0.255, 9.679, 9.333], [2.808, 5.807, 9.508], [2.808, 13.55, 9.508], [4.342, 3.581, 10.346], [4.342, 11.324, 10.346], [4.342, 0.29, 10.346], [4.342, 8.032, 10.346], [1.579, 3.611, 10.778], [1.613, 11.373, 10.819], [1.612, 0.238, 10.828], [1.599, 8.002, 10.805], [0.055, 5.816, 11.62], [0.06, 13.549, 11.603], [2.963, 2.03, 11.878], [2.98, 9.61, 11.876], [0.096, 0.017, 11.941], [0.13, 7.739, 12.001], [0.11, 3.876, 11.988], [0.105, 11.598, 11.946], [2.742, 5.816, 11.901], [2.703, 13.548, 11.816], [5.389, 1.918, 12.295], [5.386, 9.69, 12.297], [3.864, 4.101, 12.992], [3.861, 11.936, 13.032], [3.926, 7.498, 13.077], [3.844, 15.166, 13.049], [1.197, 4.11, 13.531], [1.081, 11.813, 13.589], [1.207, 7.522, 13.578], [1.047, 15.262, 13.604], [2.612, 1.905, 14.288], [2.654, 9.698, 14.307], [-0.014, 5.773, 14.602], [-0.038, 13.55, 14.635], [2.798, 15.493, 14.577], [2.932, 7.794, 14.726], [2.929, 3.856, 14.7], [2.838, 11.627, 14.583], [0.219, 1.849, 14.597], [0.209, 9.728, 14.617], [2.909, 5.816, 15.011], [2.548, 13.54, 15.056], [4.645, 3.611, 15.379], [4.416, 11.54, 15.662], [4.322, 0.085, 15.743], [4.631, 7.98, 15.614], [4.31, 9.069, 17.208], [2.104, 8.066, 17.253], [5.466, 6.999, 17.142], [3.215, 11.136, 17.187], [6.598, 10.109, 17.328], [4.442, 14.278, 17.248], [2.117, 13.258, 17.008], [5.503, 12.155, 17.161], [3.246, 16.375, 17.184], [6.619, 15.347, 17.268], [4.305, 19.387, 17.191], [2.124, 18.4, 17.223], [5.495, 17.372, 17.37], [3.056, 21.423, 17.008], [6.49, 20.396, 17.291], [5.98, 8.555, 18.994], [3.765, 7.49, 18.952], [1.562, 6.494, 18.963], [4.909, 10.624, 18.978], [2.726, 9.602, 19.008], [6.03, 13.723, 18.958], [3.827, 12.715, 18.953], [1.638, 11.7, 18.957], [4.916, 15.799, 19.018], [2.708, 14.742, 18.968], [6.0, 18.898, 19.033], [3.803, 17.874, 19.014], [1.648, 16.829, 18.995], [4.869, 20.952, 18.959], [2.704, 19.942, 18.976], [4.353, 9.084, 20.791], [2.152, 8.052, 20.791], [5.454, 7.02, 20.791], [3.253, 11.149, 20.791], [6.555, 10.117, 20.791], [4.353, 14.246, 20.791], [2.152, 13.214, 20.791], [5.454, 12.181, 20.791], [3.253, 16.311, 20.791], [6.555, 15.278, 20.791], [4.353, 19.408, 20.791], [2.152, 18.375, 20.791], [5.454, 17.343, 20.791], [3.253, 21.472, 20.791], [6.555, 20.44, 20.791], [6.005, 8.568, 22.524], [3.803, 7.536, 22.524], [1.602, 6.503, 22.524], [4.904, 10.633, 22.524], [2.702, 9.6, 22.524], [6.005, 13.73, 22.524], [3.803, 12.697, 22.524], [1.602, 11.665, 22.524], [4.904, 15.794, 22.524], [2.702, 14.762, 22.524], [6.005, 18.891, 22.524], [3.803, 17.859, 22.524], [1.602, 16.827, 22.524], [4.904, 20.956, 22.524], [2.702, 19.924, 22.524]]}, "run_times": ["search of a film's placings with PET-MAD (140 atoms): 188 s on 16 vCPUs (AMD EPYC).", "r²SCAN+rVV10 relaxation of a slab (140 atoms): 567 s on 60 vCPUs (AMD EPYC).", "r²SCAN+rVV10 relaxation of a slab, 4 runs (60 to 80 atoms): 90 to 1,027 s each on 16 vCPUs (AMD EPYC).", "r²SCAN+rVV10 levels of a slab (140 atoms): 187 s on 60 vCPUs (Intel Xeon)."]}